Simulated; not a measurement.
{"title": "On bare wurtzite ZnO(10-10), TiF₄ hands one F to one Zn atom, while the rest of it bonds to an O atom", "sort": "barrier of a ligand's transfer to an oxide", "process": "A model of a step in thermal atomic layer etching. Materials and reagents are varied systematically, so this pair needn't be a known or workable etch.", "equation": "O* + TiF₄ → O–TiF₃* + F*", "notation": "A star marks what is bound to the surface. Each gas is the one written molecule, though some would condense or form dimers, as those of Al and Ga do strongly.", "surface": "bare wurtzite ZnO(10-10). The reacting atom is one of the top Zn atoms, chosen for its low coordination. It starts with 3 O as neighbours. Only paths that hand the ligand to that atom were searched.", "series": [{"series": "On oxides, TiF₄ hands one F to a metal atom, while the rest of it bonds to an O atom", "what_changes": "the surface", "here": "bare wurtzite ZnO(10-10)"}, {"series": "On bare wurtzite ZnO(10-10), a reagent hands one F to one Zn atom, while the rest of it bonds to an O atom", "what_changes": "the reagent", "here": "TiF₄"}, {"series": "On bare wurtzite ZnO(10-10), MF₄ hands one F to one Zn atom, while the rest of it bonds to an O atom", "what_changes": "the central atom M", "here": "Ti"}], "method": {"slab": "The slab was cut from the bulk crystal, with 4 bilayers, of which the lowest 2 are held. Its back is bare and relaxed. For this record DFT relaxed all but the 64 held atoms of the slab's 128 (Zn₆₄O₆₄), in a periodic cell of 12.23 by 12.23 Å at 116° (1.34 nm²) that is 25 Å high.", "dft": "Plane-wave PAW DFT, with a cutoff of 570 eV (around which the plane waves fade out), the Γ point alone, Gaussian smearing of 0.02 eV and a dipole correction. Each gas is one molecule in a box, at the same cutoff. Structures were converged on r²SCAN+rVV10's own forces, to 0.03 eV/Å unless a doubt says otherwise, by our optimiser, in which a learned potential only chooses the next point. Each energy is then a single point with a search for lower electronic states, magnetic ones included. The values in HSE06-D3(BJ), rev-vdW-DF2, RPBE and ωB97M-V are such single points on r²SCAN+rVV10's structures, and not those methods' own minima or saddles. RPBE has no dispersion term, so can put a state that dispersion binds, as it does a large adsorbed molecule, far too high.", "search": "Paths were searched with the potential PET-MAD (PET-MAD-S 1.6, learned from r²SCAN without spin), with D3(BJ) added. From 32 choices of reacting atoms it relaxed 194 poses with the bonds half made, tried to climb from 18 of them to saddles, and drove the bonds from 20 other starts, and found 29 paths, repeats included. The choices were of these sorts: Ti goes to a bridging O of the same Zn atom; Ti goes to a bridging O that isn't bonded to that Zn atom. 3 of the lowest paths were then tried in the DFT run that was kept. The record gives one that runs downhill from the gas if there is one, and otherwise the lowest, preferring those without side reactions. Each saddle has a negative curvature in DFT, and was followed down on both sides. A lower path, or another reaction altogether, may exist. Any barrier between the gas and the path's start wasn't searched for in DFT.", "zero_point_terms": "They are harmonic, from the vibrations of 13 atoms at and around the reacting bonds, with all the others held.", "warnings": "The optimiser's points go through the program's interface for dynamics, which can warn of a trajectory's energy whenever the search jumps to an unrelated structure. A real change of electronic state at a given structure shows against its single point, and is then listed as a doubt."}, "known_errors": ["This sort of step hasn't been checked against measurements on surfaces.", "A search with twice the effort and another seed led DFT to a highest saddle or a product over 0.1 eV lower in 8 of 28 repeated cases (by up to 1.19 eV), and to another sort of outcome in 3. On bare oxides alone, it found a lower one in 4 of 7. A finer k-mesh changed 14 cases' energies by 0.003 eV on average (0.4% of their mean size), and by at most 0.01.", "Molecules and crystals passed our check of the changes between like cases, against measured or tabulated enthalpies, which include the vibrations that these energies lack. r²SCAN+rVV10's mean errors, with their shares of the enthalpies' mean size, were 0.17 eV (5%) for 19 sublimations of halides, 0.10 eV (9%) for 13 gaseous dimers and adducts, 0.31 eV (33%) for 9 gas reactions that each exchange two to four F for Cl (half of it from InF₃ alone) and 0.33 eV (35%) for 4 reactions that form gaseous acetylacetonates. In the first two groups its values mostly lie above the enthalpies. On r²SCAN+rVV10's structures the four shares were 4, 8, 50 and 52% in HSE06-D3(BJ); 11, 10, 39 and 46% in rev-vdW-DF2; 43, 42, 41 and 53% in RPBE; 4, 5, 35 and 24% in ωB97M-V.", "Energies are electronic ones, extrapolated to no smearing, with no zero-point, thermal or entropy terms and no spin–orbit coupling. They hold for this slab and coverage, and the slab's size wasn't varied for this case.", "Products in which the halogen has also taken the site of one of the surface's O weren't sought, so the series leave out the few that turned up. "], "doubts": ["Some of these results are doubtful; see the notes after them."], "reacting_bonds": {"site_and_mechanism": "Ti goes to a bridging O that isn't bonded to that Zn atom", "bonds_to_form": ["F130–Zn115", "Ti129–O127"], "bonds_to_break": ["Ti129–F130"]}, "outcome": "One saddle was found on the path.", "values": [{"quantity": "barrier", "definition": "The energy of the saddle less that of the path's start.", "eV": {"r²SCAN+rVV10": 0.91, "HSE06-D3(BJ)": 0.83, "rev-vdW-DF2": 0.83, "RPBE": 0.66, "ωB97M-V": 0.91}, "agreement": "The slab's 4 methods with dispersion span 0.08 eV, or 9% of r²SCAN+rVV10's value.", "zero_point_term_to_add_eV": {"r²SCAN+rVV10": 0.0}}, {"quantity": "saddle's energy from the gas", "definition": "The energy of the saddle less that of the reactants apart. It's negative where the saddle lies below the gas's level.", "eV": {"r²SCAN+rVV10": -1.57, "HSE06-D3(BJ)": -1.47, "rev-vdW-DF2": -1.02, "RPBE": -0.08, "ωB97M-V": -1.55}, "agreement": "The slab's 4 methods with dispersion agree on the sign, and span 0.55 eV, or 35% of r²SCAN+rVV10's value. RPBE, without dispersion, has the same sign as r²SCAN+rVV10.", "zero_point_term_to_add_eV": {"r²SCAN+rVV10": 0.03}}, {"quantity": "reverse barrier", "definition": "The energy of the saddle less that of the path's end.", "eV": {"r²SCAN+rVV10": 0.85, "HSE06-D3(BJ)": 0.89, "rev-vdW-DF2": 0.83, "RPBE": 0.88, "ωB97M-V": 0.95}, "agreement": "The slab's 4 methods with dispersion span 0.12 eV, or 14% of r²SCAN+rVV10's value.", "zero_point_term_to_add_eV": {"r²SCAN+rVV10": -0.01}}, {"quantity": "adsorption energy", "definition": "The energy of the path's start less that of the reactants apart. It's negative where the gas binds. That state is a chemically bound adduct, with Ti129–O127 formed. Only places near the reacting sites were searched.", "eV": {"r²SCAN+rVV10": -2.48, "HSE06-D3(BJ)": -2.31, "rev-vdW-DF2": -1.85, "RPBE": -0.74, "ωB97M-V": -2.46}, "agreement": "The slab's 4 methods with dispersion agree on the sign, and span 0.63 eV, or 25% of r²SCAN+rVV10's value. RPBE, without dispersion, has the same sign as r²SCAN+rVV10.", "zero_point_term_to_add_eV": {"r²SCAN+rVV10": 0.03}}, {"quantity": "reaction energy, with a halogen in the site of an O", "definition": "The energy of the path's end less that of the reactants apart. It's negative where the step releases energy. The product is the minimum in which this path ends, and may not be the lowest.", "eV": {"r²SCAN+rVV10": -2.43, "HSE06-D3(BJ)": -2.36, "rev-vdW-DF2": -1.85, "RPBE": -0.96, "ωB97M-V": -2.5}, "agreement": "The slab's 4 methods with dispersion agree on the sign, and span 0.65 eV, or 27% of r²SCAN+rVV10's value. RPBE, without dispersion, has the same sign as r²SCAN+rVV10.", "zero_point_term_to_add_eV": {"r²SCAN+rVV10": 0.04}}], "notes": ["The ligand lands beside the reacting atom, on Zn104, Zn103 and Zn120, and not Zn115.", "The bond Ti129–O127 is already made at the path's start, so the reagent is chemically bound there, and any barrier to that bond's forming is unknown.", "The first search's path had its top at -1.57 eV from the reactants apart in r²SCAN+rVV10, and a saddle at which none of the step's bonds was clearly changing. So the search was repeated from another seed. That gave a path whose saddles and end reach -1.57 eV, and whose reaction energy is -2.43 eV. It may have had no saddle, or a higher start. It was less sound or not clearly better, so this record gives the first. The first's reaction energy is -2.43 eV.", "No rate is given, since the barrier or the vibrations that were calculated don't support one."], "states": {"about": "All of these are r²SCAN+rVV10's, unless a key names another method. An atom's number is its place in the cell, and a bonded neighbour is any atom within about 1.3 times the sum of the covalent radii, which at a saddle can be a mere contact. Energies count from the surface before the step, with any arriving gas far away. An imaginary wavenumber is from DFT's curvature along a direction that the optimiser's model gave, so its size is a lower limit. A slab's gap and edges are those of the whole thin slab at its k-points, surface states and underside included, so they aren't the material's own. Where a molecule has no bound empty level, its LUMO is a state of its box. The dipole is the whole cell's, and is positive where its positive end is on top. A bond is called parted once it's over a fifth longer than at first, so its atoms can still be bonded neighbours.", "in_order": [{"state": "the surface before the step", "is": "a minimum", "bonded_neighbours_Å": {"Zn115": "O123 1.84, O107 1.91, O110 1.91", "O127": "Zn119 1.84, Zn98 1.91, Zn103 1.91"}, "bader_charges_e": {"Zn115": 1.25, "O127": -1.24}, "gap_eV": {"r²SCAN+rVV10": 1.26, "HSE06-D3(BJ)": 2.55}, "band_edges_from_the_vacuum_eV": {"r²SCAN+rVV10": {"highest_filled": -5.9, "lowest_empty": -4.64}, "HSE06-D3(BJ)": {"highest_filled": -6.71, "lowest_empty": -4.16}}, "dipole_e_Å": -0.02}, {"state": "the arriving gas", "is": "a molecule of TiF₄", "lengths_Å": {"Ti129–F130": 1.75}, "bonded_neighbours_Å": {"Ti129": "F131 1.75, F133 1.75, F130 1.75, F132 1.75", "F130": "Ti129 1.75"}, "bader_charges_e": {"Ti129": 2.42, "F130": -0.61}, "homo_lumo_gap_eV": {"r²SCAN+rVV10": 6.94, "HSE06-D3(BJ)": 8.61}}, {"state": "the path's start", "is": "a minimum", "energy_eV": -2.48, "lengths_Å": {"F130–Zn115": 2.02, "Ti129–O127": 1.99, "Ti129–F130": 1.93}, "bonded_neighbours_Å": {"Zn115": "O123 1.87, O107 1.98, O110 1.99, F130 2.02", "O127": "Zn119 1.96, Zn98 2.03, Zn103 2.03, Ti129 1.99", "Ti129": "F132 1.75, F130 1.93, F133 1.93, F131 2.11, O127 1.99, O128 1.99", "F130": "Ti129 1.93, Zn115 2.02"}, "bader_charges_e": {"Zn115": 1.33, "O127": -1.25, "Ti129": 2.42, "F130": -0.71, "sum over the atoms from the gas": -0.34}, "gap_eV": {"r²SCAN+rVV10": 1.29, "HSE06-D3(BJ)": 2.58}, "dipole_e_Å": -0.44, "other_bonds_since_the_reactants": "Zn118–F133, Zn119–F131, Zn120–F131 and O128–Ti129 formed, and Ti129–F131 parted"}, {"state": "the saddle", "is": "a saddle", "energy_eV": -1.57, "lengths_Å": {"F130–Zn115": 1.92, "Ti129–O127": 1.95, "Ti129–F130": 3.44}, "angles_deg": {"Ti129–F130–Zn115": 109, "F130–Ti129–O127": 101}, "imaginary_wavenumber_per_cm": 40, "bonded_neighbours_Å": {"Zn115": "O123 1.86, O110 2.01, O107 2.04, F130 1.92", "O127": "Zn98 1.95, Zn103 1.99, Zn119 2.05, Ti129 1.95", "Ti129": "O128 1.77, O127 1.95, F132 1.78, F131 1.92, F133 1.93", "F130": "Zn115 1.92, Zn104 2.01"}, "bader_charges_e": {"Zn115": 1.33, "O127": -1.27, "Ti129": 2.37, "F130": -0.76, "sum over the atoms from the gas": -0.47}, "gap_eV": {"r²SCAN+rVV10": 1.28, "HSE06-D3(BJ)": 2.57}, "dipole_e_Å": -0.53, "other_bonds_since_the_reactants": "Zn104–F130, Zn118–F133, Zn119–F131 and O128–Ti129 formed, and Zn104–O128 parted"}, {"state": "the path's end", "is": "a minimum", "energy_eV": -2.43, "lengths_Å": {"F130–Zn115": 3.19, "Ti129–O127": 1.99, "Ti129–F130": 3.51}, "bonded_neighbours_Å": {"Zn115": "O123 1.84, O110 1.90, O107 1.92", "O127": "Zn103 1.91, Zn98 1.96, Zn119 2.03, Ti129 1.99", "Ti129": "O128 1.72, O127 1.99, F132 1.78, F131 1.94, F133 1.99", "F130": "Zn104 1.98, Zn103 2.00, Zn120 2.07"}, "bader_charges_e": {"Zn115": 1.25, "O127": -1.28, "Ti129": 2.34, "F130": -0.79, "sum over the atoms from the gas": -0.58}, "gap_eV": {"r²SCAN+rVV10": 1.3, "HSE06-D3(BJ)": 2.6}, "dipole_e_Å": -0.65, "other_bonds_since_the_reactants": "Zn103–F130, Zn104–F130, Zn118–F133, Zn119–F131, Zn120–F130 and O128–Ti129 formed, and Zn103–O128 and Zn104–O128 parted"}]}, "structures": {"about": "Positions in Å of the reacting groups and the atoms that hold them, with the vacuum along +z. The minima and saddles are r²SCAN+rVV10's. The slab is periodic in its plane, so two bonded atoms may be printed a cell apart.", "the path's start": "Zn98 -8.81 5.52 14.55; Zn103 -7.03 8.16 13.97; Zn104 -5.45 10.92 14.55; O107 -3.80 9.91 14.40; O110 -5.44 7.17 14.27; Zn115 -4.02 8.15 15.28; Zn118 -5.68 5.46 15.28; Zn119 -10.06 8.29 15.16; Zn120 -8.49 10.82 15.16; O123 -2.41 7.19 15.31; O127 -8.34 7.35 15.29; O128 -6.89 9.70 15.29; Ti129 -7.19 8.26 16.64; F130 -5.29 8.53 16.79; F131 -8.98 9.37 16.68; F132 -7.44 8.41 18.36; F133 -6.59 6.43 16.80", "the saddle": "Zn98 -8.93 5.44 14.45; Zn103 -7.23 8.20 14.34; Zn104 -5.16 10.99 14.56; O107 -3.54 10.01 14.19; O110 -5.54 7.31 14.29; Zn115 -4.07 8.33 15.20; Zn118 -5.77 5.62 15.29; Zn119 -10.46 8.30 15.12; Zn120 -8.55 10.94 15.19; O123 -2.55 7.26 15.29; O127 -8.72 7.21 15.21; O128 -7.75 9.50 16.09; Ti129 -8.17 7.99 16.92; F130 -5.27 9.60 16.00; F131 -10.07 8.27 17.09; F132 -8.01 8.04 18.68; F133 -6.72 6.72 16.77", "the path's end": "Zn98 -8.91 5.50 14.47; Zn103 -7.19 8.07 14.21; Zn104 -5.22 11.15 14.29; O107 -3.69 9.98 14.34; O110 -5.48 7.21 14.28; Zn115 -3.99 8.18 14.95; Zn118 -5.76 5.57 15.37; Zn119 -10.41 8.28 15.14; Zn120 -8.43 10.77 15.44; O123 -2.47 7.19 15.29; O127 -8.63 7.30 15.20; O128 -8.18 9.53 16.89; Ti129 -8.34 7.83 17.09; F130 -6.67 9.91 14.81; F131 -10.27 7.77 17.06; F132 -8.28 7.35 18.81; F133 -6.66 6.81 16.76"}, "notes_on_the_results": {"doubts": ["In the path's end the slab's own bonds Zn103–O128 and Zn104–O128 have also parted, and its energy includes that rebuilding.", "At the saddle none of the step's own bonds is clearly forming or breaking: each is either well beyond a bond's length or little changed by the unstable mode, in which F130 moves most. So it's either a very loose saddle or that of another motion on the way, such as a group's turning. Values that rest on it are this path's, and a better path may lie lower."]}, "run_times": ["search for a molecule's low forms with the learned potential OrbMol-v2 (5 atoms): 13 s on 8 vCPUs (Intel Xeon).", "search for the step's paths with the learned potential PET-MAD and D3(BJ), 2 runs (133 atoms): 1,912 to 8,140 s each on 16 vCPUs (AMD EPYC, Intel Xeon).", "r²SCAN+rVV10 relaxation, with the learned potential PET-MAD choosing the steps, 11 runs (128 to 133 atoms): 31 to 471 s each on 16 vCPUs (AMD EPYC, Intel Xeon).", "r²SCAN+rVV10 single point, with a search for lower electronic states, 17 runs (128 to 133 atoms): 55 to 262 s each on 16 vCPUs (AMD EPYC, Intel Xeon).", "r²SCAN+rVV10 relaxation of a molecule in the DFT code, with the learned potential PET-MAD choosing the steps (5 atoms): 21 s on 8 vCPUs (AMD EPYC).", "r²SCAN+rVV10 single point of a molecule in the DFT code, with a search for lower electronic states (5 atoms): 24 s on 8 vCPUs (AMD EPYC).", "r²SCAN+rVV10 search for saddles and their ends in the DFT code, with the learned potential PET-MAD choosing the steps, 2 runs (133 atoms): 811 to 1,258 s each on 16 vCPUs (AMD EPYC, Intel Xeon).", "search for the lowest product with the learned potential PET-MAD and D3(BJ) (133 atoms): 420 s on 16 vCPUs (AMD EPYC).", "rev-vdW-DF2 single point of a molecule in the DFT code, with a search for lower electronic states (5 atoms): 14 s on 8 vCPUs (AMD EPYC).", "RPBE single point of a molecule in the DFT code, with a search for lower electronic states (5 atoms): 9 s on 8 vCPUs (AMD EPYC).", "HSE06-D3(BJ) single point of a molecule in the DFT code, with a search for lower electronic states (5 atoms): 20 s on 8 vCPUs (AMD EPYC).", "ωB97M-V single point of a molecule in the DFT code, with a search for lower electronic states (5 atoms): 39 s on 8 vCPUs (AMD EPYC).", "rev-vdW-DF2 single point, with a search for lower electronic states (128 atoms): 50 s on 16 vCPUs (AMD EPYC).", "RPBE single point, with a search for lower electronic states (128 atoms): 48 s on 16 vCPUs (AMD EPYC).", "HSE06-D3(BJ) single point, with a search for lower electronic states (128 atoms): 281 s on 16 vCPUs (AMD EPYC).", "ωB97M-V single point, with a search for lower electronic states (128 atoms): 1,165 s on 16 vCPUs (AMD EPYC).", "rev-vdW-DF2 single points on 3 structures in the DFT code, with a search for lower electronic states, 2 runs (133 atoms): 158 to 668 s each on 16 vCPUs (AMD EPYC, Intel Xeon).", "RPBE single points on 3 structures in the DFT code, with a search for lower electronic states, 2 runs (133 atoms): 156 to 400 s each on 16 vCPUs (Intel Xeon).", "HSE06-D3(BJ) single points on 3 structures in the DFT code, with a search for lower electronic states, 2 runs (133 atoms): 1,132 to 1,814 s each on 16 vCPUs (Intel Xeon).", "ωB97M-V single points on 3 structures in the DFT code, with a search for lower electronic states, 2 runs (133 atoms): 3,941 to 3,953 s each on 16 vCPUs (Intel Xeon).", "r²SCAN+rVV10 force constants by finite differences in the DFT code, 8 runs (128 to 133 atoms): 517 to 3,046 s each on 16 vCPUs (AMD EPYC, Intel Xeon).", "r²SCAN+rVV10 force constants by finite differences in the DFT code (5 atoms): 76 s on 8 vCPUs (AMD EPYC)."]}